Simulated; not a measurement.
{"formula": "NbMoS4", "space_group": "P-6m2", "property": "electric field gradients and quadrupole couplings", "method": {"name": "r²SCAN+rVV10", "program": "dft", "known_error": "In our tests on 74 crystals, none a known magnet or with a U, 83 quadrupole couplings lay typically 10% from the measured ones, but small ones can be far off, and in four salts with nearly degenerate d orbitals Fe's Mössbauer splittings were mostly 1.6 to 3 times too large."}, "notes": ["The gradients are for atoms at rest. Vzz is the tensor's principal value of largest size. A coupling is the size of eQVzz/h, for the isotope's tabulated quadrupole moment Q (Stone, IAEA, INDC(NDS)-0833, 2021). A site's number counts its element's sites in the structure's order.", "The remaining notes are on the crystal's structure and ground state.", "r²SCAN+rVV10 can give a metal moments that are too large, or that the real one lacks, and can choose the wrong order."], "caution": "Some of these results are doubtful; see the notes after them.", "structure": {"cell": {"a": 3.26, "c": 12.185}, "sites": [["Nb", "1a", 0, 0, 0], ["Mo", "1b", 0, 0, 0.5], ["S", "2h", "1/3", "2/3", 0.13], ["S", "2i", "2/3", "1/3", 0.3748]], "relaxed_in": "r²SCAN+rVV10", "starting_structure": "a calculated one from the Open Quantum Materials Database"}, "values": {"sites": {"Nb": {"Vzz_1e21_V_per_m2": -7.86, "asymmetry": 0.06, "Vzz_axis": "along c", "isotope": "93Nb", "quadrupole_coupling_size_MHz": 60.8, "highest_NQR_line_MHz": 10.1}, "Mo": {"Vzz_1e21_V_per_m2": -8.36, "asymmetry": 0.0, "isotope": "95Mo", "quadrupole_coupling_size_MHz": 4.45, "highest_NQR_line_MHz": 1.33}, "S1": {"Vzz_1e21_V_per_m2": -2.9, "asymmetry": 0.01, "isotope": "33S", "quadrupole_coupling_size_MHz": 4.87, "highest_NQR_line_MHz": 2.43}, "S2": {"Vzz_1e21_V_per_m2": -5.7, "asymmetry": 0.0, "isotope": "33S", "quadrupole_coupling_size_MHz": 9.57, "highest_NQR_line_MHz": 4.78}}}, "ground_state": {"method": "r²SCAN+rVV10", "program": "dft", "energy_above_hull_meV_per_atom": 20, "magnetic_order": "antiferromagnetic"}, "notes_on_the_results": {"notes": ["By Löwdin's projections, Nb's d orbitals hold 4.05 electrons, and dxy + dx²−y² − (dxz + dyz)/2 − dz² is 0.00, with z along the axis of Vzz. These counts move charge from anions to cations, so they compare only between sites with like neighbours, and to about 0.03 electron. A positive imbalance makes Vzz more positive, but uneven p orbitals, which aren't counted, often outweigh it.", "At Mo, S1 and S2, a coarser mesh of k-points may change the gradient by up to a quarter, or by 0.04 × 10²¹ V/m² where it is small.", "The gradients are those of the magnetic state, whose order, uneven filling of the orbitals or slight distortion can give a site a gradient or an asymmetry that the structure's symmetry forbids. Where it makes a site's atoms differ, the largest is given. Vzz runs from −7.86 to −7.46 at Nb and from −2.90 to −2.58 at S1. An NQR line leaves out the hyperfine field of that order, which would split it.", "The remaining notes are on the crystal's structure and ground state.", "Another structure of this formula, one from the Materials Project in space group Pm, lies 7 meV per atom below the crystal.", "In its magnetic order, a distortion shifts atoms by up to 0.01 Å, which is averaged out in the structure that is given.", "The ground state's bands, in r²SCAN+rVV10, touch or overlap only slightly, and that functional can close a real gap."]}, "run_times": {"this_property": ["r²SCAN+rVV10 single point with electric field gradients, 2 runs (24 atoms, spin-polarised): 1.9 min (198 k-points) and 5.0 min (480 k-points) on 16 vCPUs (Intel Xeon).", "r²SCAN+rVV10 single point (24 atoms, 256 k-points, spin-polarised): 4.7 min on 16 vCPUs (Intel Xeon).", "Together these used 3.1 vCPU-hours."]}}